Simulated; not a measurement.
{"formula": "Li4ZrIrO6", "space_group": "C2", "property": "band gap", "method": {"name": "HSE06, without phonons or spin–orbit coupling", "program": "The DFT code (and the DFT code for the ground state's spin–orbit coupling)", "known_error": "In our one test on a magnet of a 4d or 5d metal HSE06's gap was about 2 eV wider than the measured one, and in 44 magnetic insulators of 3d metals it missed by 0.7 eV on average."}, "notes": ["Whether the gap is direct is judged in the zone of the magnetic cell, which is twice as large as the crystal's primitive cell and folds its bands.", "HSE06 with spin–orbit coupling isn't set up here for magnets.", "Spin–orbit coupling, which is left out, may change this gap.", "An atomic sphere holds only a third to three quarters of a 4d or 5d ion's spin.", "The remaining notes are on the crystal's structure and ground state.", "The magnetic orders were compared without spin–orbit coupling, which is strong on Ir, and can change which is lowest.", "r²SCAN can choose the wrong magnetic order, or give one to a crystal that really has none."], "caution": "Some of these results are doubtful; see the notes after them.", "values": {"band_gap_eV": 1.5, "gap_type": "indirect", "least_direct_gap_eV": 1.64, "band_gap_with_spin_orbit_eV": null, "sizes_of_the_largest_moments_within_atomic_spheres_μB": {"Ir": 0.52}}, "structure": {"cell": {"a": 5.198, "b": 8.916, "c": 5.207, "beta": 108.63}, "sites": [["Li", "2a", 0, 0, 0], ["Li", "2a", 0, 0.311, 0], ["Li", "2a", 0, 0.6787, 0], ["Li", "2b", 0, 0.1583, 0.5], ["Zr", "2b", 0, 0.4998, 0.5], ["Ir", "2b", 0, 0.8216, 0.5], ["O", "4c", 0.2444, 0.8259, 0.2697], ["O", "4c", 0.2429, 0.9813, 0.7363], ["O", "4c", 0.2429, 0.6624, 0.7517]], "relaxed_in": "r²SCAN", "starting_structure": "a calculated one from the Open Quantum Materials Database"}, "ground_state": {"method": "r²SCAN", "program": "The DFT code, and the DFT code for spin–orbit coupling, in r²SCAN's locally collinear form", "energy_above_hull_meV_per_atom": 39, "band_gap_eV": 0.2, "band_gap_with_spin_orbit_eV": 0.5, "magnetic_order": "antiferromagnetic"}, "notes_on_the_results": {"notes": ["HSE06 can hold up moments and open a false gap in a compound of a 4d or 5d metal that is really a metal, as many ruthenates and molybdates are.", "The remaining notes are on the crystal's structure and ground state.", "Spin–orbit coupling takes the ground state's largest spin moment from 0.48 to 0.05 μB.", "The two runs' gaps are 0.52 eV with the coupling and 0.22 eV without it, and the gap that is given adds that change to the ground state's own. The spins' common axis was held where it started, and another may be lower in energy.", "With spin–orbit coupling, Ir's spin density can point many ways within each atom, and r²SCAN has no unique form for that. The run with it takes the locally collinear form, which follows the spin's direction at each point. The gap and Ir's spin can depend strongly on that choice, and on the code. The projected form, which is the DFT code's default and takes only the spin along one axis, tends to give narrower gaps, and the multicollinear form wider ones. None is known to be the most accurate."]}, "run_times": {"this_property": ["HSE06 single point with band energies, 2 runs (24 atoms, 36 k-points, spin-polarised): 81 s (bands at 7 k-points) and 2.2 min (bands at 8 k-points) on 16 vCPUs (Intel Xeon)."]}}